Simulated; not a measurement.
{"formula": "TiNbZnIn", "space_group": "Pmmm", "property": "plasma frequency and Fermi velocity", "method": {"name": "r²SCAN", "program": "The DFT code and BoltzTraP2 26.3.1", "known_error": "In our tests on 28 metals, its plasma frequencies missed the measured ones by 13% in the median and were mostly too high, most of all in the magnets Fe and FeSn, at 1.7 and 2.6 times the measured."}, "notes": ["BoltzTraP2 interpolated the bands from 468 irreducible k-points. The sums over the Fermi surface are at 300 K, without spin–orbit coupling. The plasma frequency is Drude's, unscreened. All electrons are taken to have one mean free path λ, which isn't calculated. Correlations that make electrons heavier are left out."], "structure": {"cell": {"a": 3.98, "b": 4.015, "c": 4.324}, "sites": [["Ti", "1a", 0, 0, 0], ["Nb", "1f", 0.5, 0.5, 0], ["Zn", "1g", 0, 0.5, 0.5], ["In", "1d", 0.5, 0, 0.5]], "relaxed_in": "r²SCAN", "starting_structure": "a calculated one from the Alexandria database"}, "values": {"plasma_frequency_eV": 4.06, "rms_fermi_velocity_1e5_m_per_s": 4.52, "resistivity_times_mean_free_path_1e-16_ohm_m2": 14.8, "lowest_plasma_frequency_eV": 3.07, "highest_plasma_frequency_eV": 4.5, "resistivity_times_mean_free_path_along_best_axis_1e-16_ohm_m2": 13.0, "resistivity_times_mean_free_path_along_worst_axis_1e-16_ohm_m2": 20.1}, "ground_state": {"method": "r²SCAN", "program": "dft", "energy_above_hull_meV_per_atom": 39, "magnetic_order": "none"}, "notes_on_the_results": {"notes": ["The plasma frequency is 4.50 eV along b, 4.44 along a and 3.07 along c, with a root mean square of 4.06. On their own k-mesh, these sums have 0.53 states per eV and atom at the Fermi level.", "The resistivity times λ is 13.0 × 10⁻¹⁶ Ω m² along a, 13.2 along b and 20.1 along c, with a harmonic mean of 14.8."]}, "run_times": {"this_property": ["r²SCAN single point with band energies, 3 runs (4 atoms, 588 k-points): from 9 s (bands at 189 k-points) to 15 s (bands at 468 k-points) on 4 vCPUs (AMD EPYC), summing to 36 s.", "BoltzTraP2, band interpolation and Boltzmann transport, 2 runs (4 atoms, 5 bands): 6 s (189 irreducible k-points) and 7 s (468 irreducible k-points) on 4 vCPUs (AMD EPYC).", "Together these used 3.3 vCPU-minutes."]}}